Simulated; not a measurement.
{"series": "Loss of NMe2 from M(NMe2)3(OEt) as a radical, in the gas", "what_changes": "the central atom, M", "about": "These values are gathered from the members' own records, and the series may have further members that aren't given here. A pair of members is compared in the methods that have both. The methods disagree on it if two put it in opposite orders, each by more than any stated margin, and it's otherwise too close to tell if one is within that margin. Signs are counted likewise. A percentage is null where the mean size is within the margin. Agreement between methods doesn't show that they're right.", "quantities": [{"quantity": "the reaction's enthalpy at 298 K, in kJ/mol", "methods_and_checks": [{"for": ["Ti(NMe2)3(OEt)", "Zr(NMe2)3(OEt)", "Hf(NMe2)3(OEt)"], "about": "Single points, in Gaussian bases, on PBE0-D3(BJ) structures, with shared vibrational and spin–orbit terms. CCSD(T) is in a triple-zeta basis, with MP2's correction to quadruple zeta. A member may never have been made. The check that follows covers only the members that are marked as within it. On 30 measured transition metals' bond enthalpies (nearly all to F, Cl or methyl, and none of them to Zr or Hf), ωB97M-V is off by a mean of 18 kJ/mol (4.8%), and passes the marks that were set beforehand."}, {"for": ["Si(NMe2)3(OEt)"], "about": "Single points, in Gaussian bases, on PBE0-D3(BJ) structures, with shared vibrational and spin–orbit terms. CCSD(T) is in a triple-zeta basis, with MP2's correction to quadruple zeta. A member may never have been made. The check that follows covers only the members that are marked as within it. On 36 measured main-group bond enthalpies (nearly all to H, halogens or alkyls, and none of them to Ga or In), ωB97M-V is off by a mean of 10 kJ/mol (3.1%), and passes the marks that were set beforehand."}], "members": [{"member": "Ti(NMe2)3(OEt)", "note": "ωB97M-V's reaction energy is 33 kJ/mol below CCSD(T)'s 351 (both electronic), so the main value is unsure.", "ωB97M-V": 307.7, "PBE0-D3(BJ)": 308.0, "r²SCAN-D4": 318.8, "ωB97M(2)": 332.6, "CCSD(T)": 340.3}, {"member": "Zr(NMe2)3(OEt)", "ωB97M-V": 365.2, "PBE0-D3(BJ)": 349.0, "r²SCAN-D4": 339.2, "ωB97M(2)": 368.3, "CCSD(T)": 368.5}, {"member": "Hf(NMe2)3(OEt)", "ωB97M-V": 390.0, "PBE0-D3(BJ)": 370.6, "r²SCAN-D4": 361.6, "ωB97M(2)": 394.0, "CCSD(T)": 393.0}, {"member": "Si(NMe2)3(OEt)", "ωB97M-V": 428.7, "PBE0-D3(BJ)": 396.4, "r²SCAN-D4": 379.7, "ωB97M(2)": 425.8, "CCSD(T)": 423.2}], "agreement": {"margin": 4.0, "all methods": {"on_each_member's_sign": {"agree": 4, "disagree": 0}, "on_each_pair's_order": {"agree": 6, "disagree": 0}}, "PBE0-D3(BJ) against ωB97M-V": {"on_each_member's_sign": {"agree": 4, "disagree": 0}, "on_each_pair's_order": {"agree": 6, "disagree": 0}, "mean_difference": -16.9, "mean_absolute_difference_as_percent_of_the_mean_size": 4.6, "mean_absolute_difference_in_changes_between_members_as_percent_of_their_mean_size": 26.0}, "r²SCAN-D4 against ωB97M-V": {"on_each_member's_sign": {"agree": 4, "disagree": 0}, "on_each_pair's_order": {"agree": 6, "disagree": 0}, "mean_difference": -23.1, "mean_absolute_difference_as_percent_of_the_mean_size": 7.7, "mean_absolute_difference_in_changes_between_members_as_percent_of_their_mean_size": 47.1}, "ωB97M(2) against ωB97M-V": {"on_each_member's_sign": {"agree": 4, "disagree": 0}, "on_each_pair's_order": {"agree": 6, "disagree": 0}, "mean_difference": 7.28, "mean_absolute_difference_as_percent_of_the_mean_size": 2.3, "mean_absolute_difference_in_changes_between_members_as_percent_of_their_mean_size": 21.7}, "CCSD(T) against ωB97M-V": {"on_each_member's_sign": {"agree": 4, "disagree": 0}, "on_each_pair's_order": {"agree": 6, "disagree": 0}, "mean_difference": 8.35, "mean_absolute_difference_as_percent_of_the_mean_size": 3.0, "mean_absolute_difference_in_changes_between_members_as_percent_of_their_mean_size": 29.6}}}, {"quantity": "the length of the bond that breaks, in Å", "methods_and_checks": ["Relaxed in PBE0-D3(BJ), in the DFT code. On 33 measured gas-phase bond lengths, PBE0-D3(BJ) is off by a mean of 0.009 Å (0.5%), and passes the marks that were set beforehand."], "members": [{"member": "Ti(NMe2)3(OEt)", "PBE0-D3(BJ)": 1.897}, {"member": "Zr(NMe2)3(OEt)", "PBE0-D3(BJ)": 2.048}, {"member": "Hf(NMe2)3(OEt)", "PBE0-D3(BJ)": 2.035}, {"member": "Si(NMe2)3(OEt)", "PBE0-D3(BJ)": 1.718}]}]}